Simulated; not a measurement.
{"series": "Loss of F from MMeF2 as a radical, in the gas", "what_changes": "the central atom, M", "about": "These values are gathered from the members' own records, and the series may have further members that aren't given here. A pair of members is compared in the methods that have both. The methods disagree on it if two put it in opposite orders, each by more than any stated margin, and it's otherwise too close to tell if one is within that margin. Signs are counted likewise. A percentage is null where the mean size is within the margin. Agreement between methods doesn't show that they're right.", "quantities": [{"quantity": "the reaction's enthalpy at 298 K, in kJ/mol", "methods_and_checks": ["Single points, in Gaussian bases, on PBE0-D3(BJ) structures, with shared vibrational and spin–orbit terms. CCSD(T) is in a triple-zeta basis, with MP2's correction to quadruple zeta. A member may never have been made. The check that follows covers only the members that are marked as within it. On 36 measured main-group bond enthalpies (nearly all to H, halogens or alkyls, and none of them to Ga or In), ωB97M-V is off by a mean of 10 kJ/mol (3.1%), and passes the marks that were set beforehand."], "members": [{"member": "BMeF2", "ωB97M-V": 722.3, "PBE0-D3(BJ)": 699.9, "r²SCAN-D4": 702.2, "ωB97M(2)": 716.8, "CCSD(T)": 718.4}, {"member": "AlMeF2", "ωB97M-V": 662.8, "PBE0-D3(BJ)": 634.1, "r²SCAN-D4": 646.7, "ωB97M(2)": 656.1, "CCSD(T)": 663.9}, {"member": "GaMeF2", "ωB97M-V": 531.2, "PBE0-D3(BJ)": 519.2, "r²SCAN-D4": 527.3, "ωB97M(2)": 535.2, "CCSD(T)": 539.4}, {"member": "InMeF2", "ωB97M-V": 467.8, "PBE0-D3(BJ)": 450.3, "r²SCAN-D4": 458.2, "ωB97M(2)": 466.1, "CCSD(T)": 463.3}], "agreement": {"margin": 4.0, "all methods": {"on_each_member's_sign": {"agree": 4, "disagree": 0}, "on_each_pair's_order": {"agree": 6, "disagree": 0}}, "PBE0-D3(BJ) against ωB97M-V": {"on_each_member's_sign": {"agree": 4, "disagree": 0}, "on_each_pair's_order": {"agree": 6, "disagree": 0}, "mean_difference": -20.1, "mean_absolute_difference_as_percent_of_the_mean_size": 3.4, "mean_absolute_difference_in_changes_between_members_as_percent_of_their_mean_size": 6.1}, "r²SCAN-D4 against ωB97M-V": {"on_each_member's_sign": {"agree": 4, "disagree": 0}, "on_each_pair's_order": {"agree": 6, "disagree": 0}, "mean_difference": -12.4, "mean_absolute_difference_as_percent_of_the_mean_size": 2.1, "mean_absolute_difference_in_changes_between_members_as_percent_of_their_mean_size": 6.2}, "ωB97M(2) against ωB97M-V": {"on_each_member's_sign": {"agree": 4, "disagree": 0}, "on_each_pair's_order": {"agree": 6, "disagree": 0}, "mean_difference": -2.47, "mean_absolute_difference_as_percent_of_the_mean_size": 0.8, "mean_absolute_difference_in_changes_between_members_as_percent_of_their_mean_size": 4.0}, "CCSD(T) against ωB97M-V": {"on_each_member's_sign": {"agree": 4, "disagree": 0}, "on_each_pair's_order": {"agree": 6, "disagree": 0}, "mean_difference": 0.225, "mean_absolute_difference_as_percent_of_the_mean_size": 0.7, "mean_absolute_difference_in_changes_between_members_as_percent_of_their_mean_size": 4.8}}}, {"quantity": "the length of the bond that breaks, in Å", "methods_and_checks": ["Relaxed in PBE0-D3(BJ), in the DFT code. On 33 measured gas-phase bond lengths, PBE0-D3(BJ) is off by a mean of 0.009 Å (0.5%), and passes the marks that were set beforehand."], "members": [{"member": "BMeF2", "PBE0-D3(BJ)": 1.323}, {"member": "AlMeF2", "PBE0-D3(BJ)": 1.644}, {"member": "GaMeF2", "PBE0-D3(BJ)": 1.74}, {"member": "InMeF2", "PBE0-D3(BJ)": 1.944}]}]}